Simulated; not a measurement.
{"formula": "SrIrZnGa2", "space_group": "P4/mmm", "property": "Bader charges", "method": {"name": "r²SCAN, with Bader's analysis of the density", "program": "our DFT code", "known_error": "In our tests on over 100 crystals, our DFT code's and VASP's mean charges of an element differed by 0.01 e in the median, and by about 0.3 e at most, in perchlorates, where our DFT code's match a calculation with all the electrons."}, "notes": ["A Bader charge is not an oxidation state: in a salt it's usually smaller, and in an alloy it also counts how the atoms share the space.", "Our own script averages the atoms' charges, and gives any maximum of the density on a bond between two like atoms of a non-metal or metalloid to those atoms.", "Electrons between the atoms, as in an electride, count as an atom's unless the density has a maximum there.", "The values leave out spin–orbit coupling."], "caution": "The crystal's structure or ground state is in some doubt; see the notes after the results.", "structure": {"cell": {"a": 4.771, "c": 4.865}, "sites": [["Sr", "1a", 0, 0, 0], ["Ir", "1d", 0.5, 0.5, 0.5], ["Zn", "1c", 0.5, 0.5, 0], ["Ga", "2e", 0, 0.5, 0.5]], "relaxed_in": "r²SCAN", "starting_structure": "a calculated one from the Alexandria database"}, "values": {"mean_charges_e": {"Sr": 1.33, "Ir": -1.51, "Zn": 0.07, "Ga": 0.06}, "mean_basin_volumes_Å3": {"Sr": 21.2, "Ir": 25.7, "Zn": 20.0, "Ga": 21.9}}, "ground_state": {"method": "r²SCAN", "program": "our DFT code", "energy_above_hull_meV_per_atom": 87, "magnetic_order": "ferromagnetic", "kind_of_order_is_decided_in_this_method": false}, "notes_on_the_results": {"notes": ["The remaining notes are on the crystal's structure and ground state.", "DFT often gives a metal weak moments that the real one lacks, so this one's may not be real."]}, "run_times": {"this_property": ["Our DFT code, r²SCAN single point with Bader charges (5 atoms, 768 k-points, spin-polarised): 66 s on 4 vCPUs (Intel Xeon)."]}}